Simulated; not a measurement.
{"material": "amorphous SiO₂/largely crystalline HfO₂ with an oxide layer of 50% Ge and 50% Lu, at 10.9×10¹⁴ cations/cm²", "family": "thinner and thicker dipole layers between amorphous silica and largely crystalline hafnia", "design": {"dopant": "Ge", "codopant": "Lu", "share": 50, "cations": 12}, "added_cations_1e14_per_cm2": {"Ge": 5.44, "Lu": 5.44}, "method": "Learned potentials made this structure. NEP89 quenched the two films, and PET-MAD relaxed them, and then, with every mass set to 25 u, melted the middle of the stack at 5000 K, held it at 3200 K for 4.5 ps, cooled it to 1400 K in 9 ps and then to 100 K, and relaxed it. r²SCAN at 500 eV (PAW, Γ point, dipole correction) then relaxed it for up to 12 steps, towards 0.12 eV/Å. Atoms tagged 0 stayed where the potentials put them, and those tagged 2 moved as one body. The undoped stacks' and crystalline oxides' values were calculated beforehand in the DFT code, with the same PAW files. A threshold shift is the vacuum step of a blank, which is the same stack with a layer of HfO₂, less this stack's. The blank's layer has as many cations as this one. What HSE06 adds to the blank is taken from a blank with eight. No cell was tested for whether bonds still join the silica to the hafnia.", "check_against_measurements": "At this dose the method failed its check. With La, Al and Y, mean shifts from the blank were 0.37 V off, where predicting no shift gives 0.29, though the three came out in the measured order. From the stack with no layer, which wasn't the check's zero, they were 0.20 V off. The measured values were interpolated or scaled from other doses, and the other elements and quantities are unchecked at this one. No measured shift was compared for Ge. No measured shift was compared for Lu.", "limits": "There is no silicon channel, gate metal or fixed charge, and the layer was put at the interface by hand. The potentials have no explicit long-range electrostatics. PET-MAD's energies favour large dipoles more than r²SCAN's do, so it probably exaggerates differences between layers. The slab's free faces can set its gap. The melt's height is fixed by an assumed volume for each oxide, which the added thickness mostly repeats.", "note": "This is one small glass. Its step scatters from glass to glass by 0.6 to 1.2 V, depending on the layer, so only the mean of many is a prediction. A state's shares are as the DFT code divides it among the atoms, and another division would give other shares.", "zero_of_the_shifts": "The blank only adds HfO₂ to HfO₂, which should shift nothing, yet its vacuum step lies 0.41 ± 0.05 V from that of the stack with no layer, for an unknown cause. So the zero of these shifts is unsure by about that much, and those from the blank were mostly more negative than the measured ones. This layer's mean shift is negative from the blank and positive from the stack with no layer, so the calculation doesn't show which way it moves a threshold.", "threshold_shift_of_all_cells_V": {"mean": -0.181, "standard_error": 0.082, "cells": 127, "mean_from_the_stack_with_no_layer": 0.219}, "r2SCAN": {"vacuum_step_hafnia_less_silica_eV": 0.286, "slab_gap_eV": 2.618, "highest_filled_state_shares": {"O": 0.94, "Si": 0.0, "Hf": 0.02, "Lu": 0.02, "Ge": 0.02}, "lowest_empty_state_shares": {"O": 0.5, "Si": 0.49, "Hf": 0.0, "Lu": 0.0, "Ge": 0.0}, "threshold_shift_V": -2.564, "largest_force_left_eV_per_angstrom": 0.045, "dopants": {"Ge": {"effective_coordination_number": 4.1, "oxygen_bond_angstrom": 1.776, "share_of_its_oxygens_on_Si": 0.41, "share_of_its_oxygens_on_Hf": 0.41}, "Lu": {"effective_coordination_number": 5.88, "oxygen_bond_angstrom": 2.264, "share_of_its_oxygens_on_Si": 0.3, "share_of_its_oxygens_on_Hf": 0.67}}, "Si_O_Si_bridges": 38, "oxygens_on_one_Si": 19, "O_O_bonds": 0}, "structure_from_the_learned_potentials": {"cell_angstrom": [10.5, 10.5, 31.0], "elements": "O O O Si O O Si O O Si Si Si O O Si Si O Si O Si O Si Si Si O O Si O Si O O O Si Si O O Si O O Si O O Si O O O O O O O O O O Si O Si Si O O Si O O O O O O O O Si O O O O Hf Hf O O O O O O O O Hf Hf O O Hf O O O Hf O O O O Hf Hf O O O O Hf O Hf O O O Hf O Hf Hf O O O O O Hf Hf Hf O O O Hf Hf O O Hf O Hf O O O Hf O Hf O O O O Hf O Hf O O O O O Lu O O Lu O Lu O Ge O Ge Lu Ge O O Lu O Ge O O O Ge O O O Ge O O O Lu", "tags": "011011110011110001000010000011011101011110111101000011001110011110001010212112212221211212111111112222111222212212111221122122111222221121122211111111111111111111111111111111111", "positions_angstrom": [[9.99, 1.163, 5.633], [9.335, 0.552, 13.092], [5.033, 9.477, 15.657], [6.334, 0.602, 7.423], [9.922, 7.978, 9.59], [8.515, 5.054, 15.833], [7.768, 4.113, 14.735], [4.056, 5.133, 13.218], [8.33, 4.993, 8.126], [7.31, 4.896, 9.39], [0.146, 1.422, 9.493], [3.883, 7.488, 9.682], [7.861, 8.998, 10.721], [0.509, 2.587, 10.57], [10.016, 8.405, 8.014], [2.273, 7.023, 7.243], [2.165, 5.665, 6.345], [8.631, 5.052, 12.019], [5.89, 4.426, 8.709], [10.462, 2.546, 6.422], [2.137, 4.033, 8.414], [7.879, 7.685, 6.2], [3.618, 3.548, 13.187], [8.198, 4.75, 6.509], [9.816, 9.944, 7.513], [5.176, 10.099, 6.871], [4.969, 8.501, 7.093], [7.59, 0.715, 6.405], [5.885, 9.578, 19.946], [7.3, 6.546, 9.747], [8.616, 7.689, 7.637], [8.617, 2.806, 14.257], [0.894, 3.762, 11.59], [8.488, 7.535, 10.368], [2.608, 6.528, 8.768], [7.892, 4.244, 10.747], [9.007, 10.452, 6.188], [2.107, 3.395, 12.571], [1.55, 5.011, 10.726], [7.73, 0.06, 10.226], [4.045, 5.929, 10.306], [3.49, 7.952, 6.649], [4.004, 9.363, 14.402], [8.954, 6.606, 11.626], [9.211, 0.758, 9.966], [8.153, 8.135, 16.878], [8.546, 9.016, 5.436], [10.071, 4.34, 12.29], [6.987, 0.029, 8.788], [0.841, 7.789, 7.292], [8.214, 6.169, 5.666], [1.482, 3.083, 6.062], [0.165, 10.229, 16.011], [8.19, 1.27, 13.965], [6.249, 7.796, 6.355], [5.566, 3.624, 7.31], [2.667, 5.108, 9.624], [7.7, 4.993, 13.329], [1.444, 0.364, 9.619], [2.477, 4.132, 6.83], [10.492, 2.224, 8.005], [8.246, 6.639, 19.496], [6.681, 0.848, 11.165], [2.983, 8.634, 10.323], [3.574, 3.06, 14.732], [5.664, 2.043, 7.623], [4.088, 3.887, 6.682], [4.992, 8.235, 8.682], [2.521, 10.234, 10.771], [6.736, 4.058, 6.262], [1.504, 1.442, 14.449], [9.41, 3.754, 6.079], [3.625, 0.353, 23.55], [8.75, 0.358, 21.464], [2.212, 5.61, 24.035], [5.373, 2.311, 17.502], [5.091, 9.218, 21.372], [8.833, 2.111, 25.515], [8.835, 9.107, 25.516], [10.041, 9.675, 18.67], [1.097, 0.36, 23.75], [6.348, 3.861, 23.75], [0.775, 9.111, 25.562], [6.366, 5.653, 19.707], [10.129, 0.359, 25.142], [2.013, 6.236, 14.689], [6.825, 10.414, 17.521], [2.213, 9.11, 24.035], [0.101, 6.903, 16.682], [8.834, 5.611, 25.517], [8.768, 1.914, 17.794], [8.546, 3.856, 21.428], [7.604, 2.035, 21.994], [7.299, 10.447, 20.083], [7.284, 3.86, 19.826], [2.136, 9.11, 17.886], [3.664, 7.5, 21.421], [3.854, 4.141, 21.213], [8.876, 7.354, 23.558], [3.583, 9.108, 25.508], [8.877, 0.355, 23.559], [0.775, 2.111, 25.563], [1.212, 9.187, 19.726], [4.66, 2.319, 20.93], [8.775, 6.204, 17.422], [6.349, 0.362, 23.75], [3.624, 3.857, 23.552], [1.096, 3.86, 23.747], [4.876, 7.36, 25.137], [6.578, 5.907, 17.664], [7.465, 9.111, 24.042], [2.211, 2.111, 24.034], [8.124, 8.963, 21.911], [6.023, 2.11, 25.563], [2.469, 5.709, 21.861], [0.955, 2.121, 18.51], [2.494, 9.195, 21.833], [4.876, 0.359, 25.135], [10.129, 3.859, 25.141], [0.587, 10.373, 13.756], [2.35, 1.984, 22.01], [1.098, 7.359, 23.749], [6.35, 7.361, 23.752], [1.012, 1.902, 20.506], [4.876, 3.86, 25.136], [6.023, 5.61, 25.564], [7.516, 5.649, 21.859], [8.95, 7.128, 21.356], [4.923, 0.298, 19.462], [7.463, 2.111, 24.042], [3.582, 2.108, 25.505], [3.584, 5.611, 25.506], [0.776, 5.609, 25.561], [10.129, 7.359, 25.141], [10.039, 5.228, 21.336], [8.844, 10.127, 17.177], [3.626, 7.356, 23.55], [2.441, 0.546, 19.852], [0.149, 7.64, 20.507], [8.874, 3.858, 23.559], [7.464, 5.611, 24.044], [6.023, 9.112, 25.563], [3.796, 0.493, 21.375], [2.573, 7.414, 19.798], [4.981, 5.928, 21.217], [5.846, 8.145, 19.18], [2.453, 9.362, 15.036], [3.936, 0.513, 10.901], [5.952, 1.029, 15.811], [9.991, 4.663, 18.36], [6.369, 3.597, 15.351], [6.028, 8.092, 17.046], [4.087, 7.961, 13.569], [4.99, 4.432, 16.79], [9.599, 2.335, 20.63], [0.728, 7.284, 15.163], [6.576, 1.213, 13.612], [5.219, 1.04, 12.186], [3.436, 2.296, 18.554], [1.834, 10.148, 16.58], [0.427, 3.147, 16.073], [4.692, 2.734, 12.292], [6.798, 1.815, 18.972], [0.079, 8.324, 14.015], [2.105, 2.586, 15.734], [4.312, 0.144, 13.486], [2.796, 1.122, 16.718], [2.921, 3.668, 17.026], [10.186, 3.017, 17.66], [0.178, 0.064, 21.057], [8.077, 0.507, 15.405], [4.693, 4.458, 19.177], [3.748, 6.42, 14.353], [2.23, 3.726, 20.078], [1.659, 10.082, 12.114], [4.662, 6.421, 15.834], [1.136, 5.697, 20.024]]}, "structure_after_r2SCAN": {"cell_angstrom": [10.5, 10.5, 31.0], "elements": "O O O Si O O Si O O Si Si Si O O Si Si O Si O Si O Si Si Si O O Si O Si O O O Si Si O O Si O O Si O O Si O O O O O O O O O O Si O Si Si O O Si O O O O O O O O Si O O O O Hf Hf O O O O O O O O Hf Hf O O Hf O O O Hf O O O O Hf Hf O O O O Hf O Hf O O O Hf O Hf Hf O O O O O Hf Hf Hf O O O Hf Hf O O Hf O Hf O O O Hf O Hf O O O O Hf O Hf O O O O O Lu O O Lu O Lu O Ge O Ge Lu Ge O O Lu O Ge O O O Ge O O O Ge O O O Lu", "tags": "011011110011110001000010000011011101011110111101000011001110011110001010212112212221211212111111112222111222212212111221122122111222221121122211111111111111111111111111111111111", "positions_angstrom": [[9.99, 1.163, 5.633], [9.258, 0.26, 12.997], [4.964, 9.165, 15.524], [6.334, 0.602, 7.423], [9.919, 7.951, 9.584], [8.469, 4.653, 15.788], [7.685, 3.843, 14.624], [4.036, 4.93, 13.124], [8.33, 4.993, 8.126], [7.31, 4.896, 9.39], [0.136, 1.401, 9.479], [3.89, 7.472, 9.672], [7.856, 8.973, 10.702], [0.457, 2.579, 10.535], [10.016, 8.405, 8.014], [2.273, 7.023, 7.243], [2.165, 5.665, 6.345], [8.623, 4.998, 12.019], [5.89, 4.426, 8.709], [10.462, 2.546, 6.422], [2.137, 4.033, 8.414], [7.879, 7.685, 6.2], [3.581, 3.36, 13.157], [8.198, 4.75, 6.509], [9.816, 9.944, 7.513], [5.176, 10.099, 6.871], [4.969, 8.501, 7.093], [7.59, 0.715, 6.405], [5.817, 9.137, 19.848], [7.289, 6.54, 9.733], [8.616, 7.689, 7.637], [8.495, 2.555, 14.035], [0.885, 3.713, 11.58], [8.483, 7.51, 10.376], [2.608, 6.528, 8.768], [7.906, 4.22, 10.718], [9.007, 10.452, 6.188], [2.079, 3.229, 12.517], [1.576, 4.969, 10.745], [7.731, 0.039, 10.225], [4.06, 5.914, 10.279], [3.49, 7.952, 6.649], [3.932, 9.118, 14.273], [8.913, 6.564, 11.63], [9.206, 0.73, 9.935], [8.076, 7.763, 16.742], [8.546, 9.016, 5.436], [10.081, 4.325, 12.283], [6.987, 0.029, 8.788], [0.841, 7.789, 7.292], [8.214, 6.169, 5.666], [1.482, 3.083, 6.062], [0.113, 9.938, 15.911], [8.121, 0.989, 13.872], [6.249, 7.796, 6.355], [5.566, 3.624, 7.31], [2.669, 5.101, 9.632], [7.682, 4.87, 13.31], [1.43, 0.35, 9.568], [2.477, 4.132, 6.83], [10.492, 2.224, 8.005], [8.151, 6.228, 19.38], [6.66, 0.829, 11.117], [2.949, 8.599, 10.259], [3.479, 2.887, 14.697], [5.664, 2.043, 7.623], [4.088, 3.887, 6.682], [4.992, 8.235, 8.682], [2.485, 10.184, 10.724], [6.736, 4.058, 6.262], [1.43, 1.207, 14.341], [9.41, 3.754, 6.079], [3.55, -0.105, 23.414], [8.68, -0.088, 21.337], [2.137, 5.152, 23.899], [5.312, 1.967, 17.396], [5.016, 8.772, 21.264], [8.758, 1.654, 25.378], [8.76, 8.649, 25.38], [9.98, 9.26, 18.514], [1.022, -0.097, 23.614], [6.273, 3.404, 23.614], [0.7, 8.653, 25.426], [6.284, 5.235, 19.592], [10.054, -0.098, 25.006], [1.964, 5.992, 14.586], [6.758, 10.028, 17.394], [2.138, 8.652, 23.899], [0.018, 6.54, 16.573], [8.759, 5.154, 25.381], [8.669, 1.543, 17.732], [8.471, 3.416, 21.305], [7.513, 1.587, 21.846], [7.233, 10.003, 19.958], [7.215, 3.452, 19.701], [2.073, 8.714, 17.728], [3.571, 7.054, 21.287], [3.775, 3.715, 21.101], [8.801, 6.897, 23.421], [3.508, 8.65, 25.372], [8.802, -0.102, 23.423], [0.699, 1.653, 25.427], [1.14, 8.744, 19.582], [4.577, 1.894, 20.764], [8.694, 5.842, 17.34], [6.274, -0.095, 23.613], [3.548, 3.399, 23.416], [1.02, 3.402, 23.611], [4.801, 6.902, 25.001], [6.491, 5.525, 17.544], [7.39, 8.653, 23.906], [2.136, 1.653, 23.898], [8.049, 8.515, 21.78], [5.947, 1.652, 25.427], [2.389, 5.271, 21.724], [0.856, 1.704, 18.381], [2.41, 8.749, 21.682], [4.801, -0.099, 24.999], [10.054, 3.402, 25.005], [0.527, 10.125, 13.687], [2.279, 1.519, 21.875], [1.023, 6.902, 23.613], [6.274, 6.904, 23.616], [0.936, 1.454, 20.368], [4.801, 3.402, 25.0], [5.948, 5.152, 25.428], [7.436, 5.21, 21.724], [8.883, 6.687, 21.233], [4.857, -0.144, 19.356], [7.388, 1.653, 23.906], [3.506, 1.65, 25.369], [3.508, 5.154, 25.37], [0.701, 5.151, 25.425], [10.053, 6.901, 25.005], [9.955, 4.799, 21.213], [8.783, 9.75, 17.051], [3.55, 6.898, 23.414], [2.366, 0.112, 19.706], [0.052, 7.196, 20.324], [8.798, 3.401, 23.423], [7.389, 5.153, 23.908], [5.948, 8.654, 25.427], [3.71, 0.049, 21.238], [2.494, 6.969, 19.651], [4.902, 5.5, 21.106], [5.77, 7.723, 19.058], [2.388, 9.119, 14.899], [3.909, 0.44, 10.84], [5.899, 0.671, 15.753], [9.939, 4.292, 18.289], [6.265, 3.339, 15.186], [5.948, 7.725, 16.915], [4.024, 7.721, 13.434], [4.89, 4.092, 16.676], [9.539, 1.901, 20.54], [0.646, 6.992, 15.074], [6.499, 0.862, 13.557], [5.188, 0.874, 12.161], [3.365, 1.928, 18.463], [1.78, 9.83, 16.485], [0.313, 2.821, 15.99], [4.673, 2.556, 12.29], [6.698, 1.42, 18.91], [0.021, 8.056, 13.929], [2.009, 2.31, 15.666], [4.219, -0.099, 13.363], [2.736, 0.804, 16.592], [2.809, 3.345, 16.987], [10.087, 2.642, 17.577], [0.1, -0.391, 20.904], [8.048, 0.262, 15.326], [4.607, 4.049, 19.063], [3.693, 6.202, 14.257], [2.152, 3.276, 19.976], [1.586, 9.959, 12.018], [4.6, 6.148, 15.736], [1.045, 5.238, 19.873]]}, "run_times": ["melt and quench of 2 cells with the learned potential PET-MAD, 64 runs (177 atoms): 4,263 to 6,006 s each on 4 vCPUs (AMD EPYC).", "r²SCAN relaxation, 127 runs (177 atoms): 154 to 1,325 s each on 16 vCPUs (AMD EPYC, Intel Xeon).", "HSE06 single point, 4 runs (177 atoms): 616 to 988 s each on 16 vCPUs (AMD EPYC, Intel Xeon).", "r²SCAN relaxation (177 atoms): 655 s on 16 vCPUs (Intel Xeon)."]}